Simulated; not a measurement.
{"formula": "Zr2SbAs", "space_group": "R3m", "property": "electric field gradients and quadrupole couplings", "method": {"name": "r²SCAN", "program": "dft", "known_error": "In our tests on 74 crystals, 83 quadrupole couplings of various elements lay typically 10% from the measured ones, and within 25% four times in five, though small ones can be far off."}, "notes": ["The gradients are for atoms at rest. Vzz is the tensor's principal value of largest size. A coupling is the size of eQVzz/h, for the isotope's tabulated quadrupole moment Q (Stone, IAEA, INDC(NDS)-0833, 2021). A site's number counts its element's sites in the structure's order.", "Spin–orbit coupling is left out, which can move the gradients at and beside Sb. In our tests it moved some heavy elements' by next to nothing, and Bi's in Bi₂Se₃ by over half."], "caution": "Some of these results are doubtful; see the notes after them.", "values": {"sites": {"Zr1": {"Vzz_1e21_V_per_m2": -1.25, "asymmetry": 0.0, "isotope": "91Zr", "quadrupole_coupling_size_MHz": 5.31, "highest_NQR_line_MHz": 1.59}, "Zr2": {"Vzz_1e21_V_per_m2": -1.39, "asymmetry": 0.0, "isotope": "91Zr", "quadrupole_coupling_size_MHz": 5.91, "highest_NQR_line_MHz": 1.77}, "Sb": {"Vzz_1e21_V_per_m2": -1.7, "asymmetry": 0.0, "isotope": "121Sb", "quadrupole_coupling_size_MHz": 22.4, "highest_NQR_line_MHz": 6.71}, "As": {"Vzz_1e21_V_per_m2": 2.64, "asymmetry": 0.0, "Vzz_axis": "along c", "isotope": "75As", "quadrupole_coupling_size_MHz": 19.8, "highest_NQR_line_MHz": 9.91}}}, "structure": {"cell": {"a": 3.889, "c": 20.525}, "sites": [["Zr", "3a", 0, 0, 0], ["Zr", "3a", 0, 0, 0.189], ["Sb", "3a", 0, 0, 0.4271], ["As", "3a", 0, 0, 0.5958]], "relaxed_in": "r²SCAN", "starting_structure": "a calculated one from the Alexandria database"}, "ground_state": {"method": "r²SCAN", "program": "dft", "energy_above_hull_meV_per_atom": 47, "magnetic_order": "none"}, "notes_on_the_results": {"notes": ["By Löwdin's projections, As's p orbital along the axis of Vzz holds 1.25 electrons, and the two across it 1.30 each on average. These counts move charge from anions to cations, so they compare only between sites with like neighbours, and to about 0.03 electron. In our tests an imbalance of under 0.2 electron followed the gradient poorly.", "At Zr1, Zr2 and Sb, a coarser mesh of k-points may change the gradient by up to a quarter, or by 0.04 × 10²¹ V/m² where it is small.", "The remaining notes are on the crystal's structure and ground state.", "The crystal lies 47 meV per atom above another structure of this formula, one built by analogy with a form of Zr₂SbP, in space group P6_3/mmc."]}, "run_times": {"this_property": ["r²SCAN single point with electric field gradients (4 atoms, 13,500 k-points): 43 s on 16 vCPUs (Intel Xeon).", "r²SCAN single point with electric field gradients (4 atoms, 4,624 k-points): 39 s on 4 vCPUs (AMD EPYC).", "r²SCAN single point (4 atoms, 2,916 k-points): 63 s on 4 vCPUs (Intel Xeon).", "Together these used 18 vCPU-minutes."]}}